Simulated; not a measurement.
{"title": "A matched pair for the selective deposition of B-doped Si or SiGe: B₂H₆, with no inhibitor, on H-terminated Si and on SiO₂", "precursor": "B₂H₆ [diborane]", "series": ["Selective deposition: B₂H₆ [diborane], with no inhibitor, on two surfaces. The first is each member in turn, and the second is amorphous SiO₂ with 4.1 OH per nm²", "Selective deposition: each precursor, with no inhibitor, on two surfaces. The first is Si(100)-(2×1), with one H on each dimer atom, and the second is amorphous SiO₂ with 4.1 OH per nm²"], "method": "Plane-wave PAW DFT, on periodic slabs. Learned potentials quenched any glass and proposed the poses and paths, and r²SCAN+rVV10 refined the lowest, so it gives the structures, bond lengths and charges. The other functionals' energies are single points on those structures, with hybrids only where the slab has a gap. A lower pose or path may exist, and only a few sorts of first reaction were searched.", "known_errors": "Such calculations failed our test of whether they predict a measured selectivity. A kinetic rule, which we fixed beforehand, turned their energies into a call of growth on one surface, on the other, or with no selectivity. It was right for 22 of 50 published cases (44%), where always saying “no selectivity” is right for 25. Of the 25 selective cases it got 6 and had 3 backwards, and it called 9 of the other 25 selective. Where all the functionals agreed it was right for 19 of 38. On 24 further cases it got 11, as does that same guess. This tests the slabs, the energies and that rule together, and says nothing of any one energy's accuracy. The simpler comparisons of rates that are given here weren't tested themselves, and neither they nor the methods' agreement should be read as a forecast of whether or where a film grows. Each surface is one small, ideal patch, which is taken to stay as it is. A rate is that of the most reactive site that was found, however scarce, so a face with few such sites can seem as reactive as one with many. Steps, grain boundaries, dirt, later reactions, the precursor's decomposition in the gas and the growth of nuclei are left out, so a ratio of first steps' rates isn't a film's selectivity. This method's transition states missed our check against measurements: r²SCAN+rVV10 put 18 of 19, mostly of small molecules on silicon and metals, lower against the gas than experiments do, and was off by 0.38 eV on average (76% of their mean size, or 3.7 decades in a rate at 250 °C), and rev-vdW-DF2 by 0.30 eV (59%). A second check judged r²SCAN+rVV10's mean errors by pass marks that we fixed beforehand. Its measurements are mostly of small molecules, and its desorptions mostly of weakly bound ones, near 200 K. The 55 free-energy barriers to desorption from metals were 22% off, mostly too high, which passes, but is no better than guessing one value for all (rev-vdW-DF2 was 30% off, mostly too low, and misses). Without Au and Ag r²SCAN+rVV10's error is 32%, which would miss. The 31 on bare oxides and graphite were 18% off, which passes (rev-vdW-DF2 was 29% off, and misses). The 20 prefactors of desorption were 1.5 decades off, mostly too high, which only just passes, but is no better than guessing one value for all. The 16 free-energy barriers to a first reaction on metals were 26% off, mostly too low, which misses (rev-vdW-DF2 was 26% off, mostly too low, and misses). The 14 free-energy barriers to a layer's decomposition on metals were 51% off, mostly too high, which misses, and is no better than guessing one value for all (rev-vdW-DF2 was 50% off, and misses). The worst was four times too high, in a perfect layer that left its fragments no free site, and 3 more layers gave no value. The 10 chances that a precursor reacts at a collision were 4.2 decades off, too high in 8, which misses, and is no better than guessing one value for all (rev-vdW-DF2 was 4.0 decades off, too high in 8, and misses). About half of those references are our estimates from the dose that saturates a face, whereas the calculation is for its best site. The 12 chances that H₂ or CH₄ reacts at a collision with a metal were 1.6 decades off, too high in 12, which passes (rev-vdW-DF2 was 1.0 decades off, too high in 10, and passes). The 43 full layers' densities were 27% off, which misses. On metals the outcome was right for 42 of 43 molecules that react on heating, and 18 of 27 that leave whole, which misses. Another 5 of its slowest cases hadn't ended. No rate was checked for a precursor of Mo, Ru or Hf, on a native oxide, or for any precursor on a layer. Our H-terminated Si(100) is taken to keep all its H, but a dimer's loss of H₂ costs only 2.2 eV on average in r²SCAN+rVV10. So a hot face has some bare dimers, whose reactions are left out, and can outweigh those that are given. The SiO₂ slab isn't in its lowest form. The values here count from the slab as it was prepared, unless they say otherwise.", "definitions": "Energies are electronic ones, in eV, with no zero-point term. A binding energy, a top and a reaction energy count from the surface and the molecule apart, and are negative where they lie lower. A reaction's top is its highest saddle, or what stands in for one, and its products may lie higher still. Its barrier is that top above the whole molecule's bound state, as it's given. No barrier was searched between that state and the gas or a path's start, so the desorption barrier is taken as the binding's size. A reaction's values are those of the site where its path was followed, and its product may lie lower at another. A table of the fastest reaction's rates takes each method's own fastest at each temperature. A star marks what is bound to the surface, and ·H a molecule or ligand that has taken up a hydrogen.", "rates": {"about": "Rates are by transition-state theory, from each named method's energies on r²SCAN+rVV10's structures, with a value for each temperature. The spread is the range of the methods' logarithms. rev-vdW-DF2 and optB88-vdW are close kin, so their agreement shows little. Gases are ideal, with their translation, rigid rotation, symmetry number and spin. Calculated vibrations are r²SCAN+rVV10's harmonic ones, of the whole molecule and of the surface's light atoms that it engages. A small imaginary one counts as real, and any under 50 cm⁻¹ is raised to that. Estimated vibrations come from a rule of ours, which turns a gas's rigid motions into soft vibrations and is fitted to calculated ones, so their prefactors are only typical ones. On 919 calculated states, most of them outside that fit, it misses the free energy's thermal part by 12% on average (about 13-fold in a rate at 280 °C), and by far more with bulky ligands, so it's shifted to match a like calculated state where there is one. Every site is taken to cover 0.2 nm², to match the calculated one, to ignore its neighbours and to trap each molecule that strikes it while it's empty. Desorption follows from that by detailed balance. “At once” marks a constant over kT/h, about 10¹³ s⁻¹, where this theory fails and no spread is given. A reaction's rate is how fast an unreacted site is converted for good, if that were its only reaction. A product can fall back until its by-product leaves, or until a further step uses it up, which is assumed to take a second. Only the time that a site spends unreacted is counted, so a rate can exceed that step's. The rate includes the wait for a molecule, so it can't exceed the collisions, and methods that all reach that limit may still differ on the barrier. Tunnelling, other conformers and a weakly bound molecule's free gliding are left out, so the spread isn't the whole error. These are single steps on an ideal face, and not rates of growth.", "celsius": [400, 500, 600], "pressures_Pa": {"precursor": 10}}, "surfaces": {"H-terminated Si": {"is": "Si(100)-(2×1), with one H on each dimer atom", "note": "This is the flat monohydride, whereas a wafer that was last cleaned in HF is rougher and richer in H.", "slab's_band_edges_from_the_vacuum_eV": {"r²SCAN+rVV10": {"highest_filled": -5.24, "lowest_empty": -3.56}, "HSE06-D3(BJ)": {"highest_filled": -5.49, "lowest_empty": -3.37}}}, "SiO₂": {"is": "amorphous SiO₂ with 4.1 OH per nm²", "note": "This is one patch of 1.5 nm² of one glass, whose sites differ from each other and from other patches'. It has strained small rings, and hollows about 5 Å deep.", "slab's_band_edges_from_the_vacuum_eV": {"r²SCAN+rVV10": {"highest_filled": -8.15, "lowest_empty": -1.93}, "HSE06-D3(BJ)": {"highest_filled": -9.09, "lowest_empty": -1.75}}}}, "precursor_on_the_clean_surfaces": {"H-terminated Si": {"cell": "1.18 nm², 80 atoms before the gas, 2×2 k-points and 510 eV", "whole_molecule": {"held_by": "no bond or hydrogen bond, going by distances", "shortest_distances_Å": {"its B to the face's H": 2.89}, "binding_energy_eV": {"r²SCAN+rVV10": -0.18, "rev-vdW-DF2": -0.2, "optB88-vdW": -0.27, "HSE06-D3(BJ)": -0.26, "ωB97M-V": -0.26, "spread": "0.09 eV (50%)"}, "vibrations": "calculated", "desorption": {"log10_rate_constant_per_second": {"r²SCAN+rVV10": ["at once", "at once", "at once"], "rev-vdW-DF2": ["at once", "at once", "at once"], "optB88-vdW": ["at once", "at once", "at once"], "HSE06-D3(BJ)": ["at once", "at once", "at once"], "ωB97M-V": ["at once", "at once", "at once"]}}}, "fastest_reaction_by_r²SCAN+rVV10_at_500_C": {"equation": "Si–H* + B₂H₆ → Si–B₂H₅* + H₂", "doubts": ["Some of these results are doubtful; see the notes after them."], "sort": "exchange of its H with the face's Si–H", "lengths_at_its_top_Å": {"Si–H, parting": 2.15, "B–H, parting": 2.5, "H–H, forming": 1.01, "B–Si, forming": 2.07}, "reaction_energy_with_the_by_product_in_the_gas_eV": {"r²SCAN+rVV10": -0.04, "rev-vdW-DF2": -0.11, "optB88-vdW": -0.12, "HSE06-D3(BJ)": -0.09, "ωB97M-V": 0.02, "spread": "0.14 eV"}, "desorption_barrier_of_the_by_product_eV": "The products lie under 0.1 eV higher apart than where the path ended, which may be a strained state.", "vibrations": "calculated", "log10_prefactor_per_second_at_500_C": 12.6, "notes_on_the_results": {"doubts": ["Another proposed path, which might be lower, came to nothing in DFT."]}}, "log10_rate_of_the_fastest_reaction_per_site_per_second": {"r²SCAN+rVV10": [-6.7, -5.5, -4.5], "rev-vdW-DF2": [-6.4, -5.2, -4.2], "optB88-vdW": [-6.8, -5.5, -4.6], "HSE06-D3(BJ)": [-6.2, -5.0, -4.1], "ωB97M-V": [-9.0, -7.5, -6.3], "spread": [2.8, 2.5, 2.2]}, "other_reactions": [{"equation": "B₂H₆ → B₂H₅* + H*, opening one of the face's Si–Si bonds", "doubts": ["Its top is the highest structure on the lowest way through all that DFT's search calculated, and may be no true saddle."], "r²SCAN+rVV10": {"reaction_energy_eV": 0.62}, "notes_on_the_results": {"doubts": ["At 500 °C its product mostly falls back."]}}]}, "SiO₂": {"cell": "1.45 nm², 101 atoms before the gas, 1×1 k-points and 540 eV", "whole_molecule": {"held_by": "no bond or hydrogen bond, going by distances", "shortest_distances_Å": {"its B to the face's H": 2.43}, "bader_charge_of_the_bound_molecule_e": 0.02, "binding_energy_eV": {"r²SCAN+rVV10": -0.38, "rev-vdW-DF2": -0.39, "optB88-vdW": -0.52, "HSE06-D3(BJ)": -0.44, "ωB97M-V": -0.41, "spread": "0.14 eV (37%)"}, "vibrations": "calculated", "desorption": {"log10_prefactor_per_second_at_500_C": 14.1, "log10_rate_constant_per_second": {"r²SCAN+rVV10": [12.5, 12.7, 12.8], "rev-vdW-DF2": [12.4, 12.7, 12.8], "optB88-vdW": [11.5, 11.8, 12.1], "HSE06-D3(BJ)": [12.0, 12.3, 12.5], "ωB97M-V": [12.2, 12.5, 12.7], "spread": [1.0, 0.9, 0.7]}}}, "fastest_reaction_by_r²SCAN+rVV10_at_500_C": {"equation": "O–H* + B₂H₆ → O–BH₂* + BH₃* + H₂, with further changes of bonds", "sort": "exchange of its H with the face's O–H", "lengths_at_its_top_Å": {"O–H, parting": 0.97, "B–H, parting": 1.71, "H–H, forming": 2.11, "B–O, forming": 1.73}, "reaction_energy_with_the_by_product_in_the_gas_eV": {"r²SCAN+rVV10": 0.11, "rev-vdW-DF2": 0.05, "optB88-vdW": -0.16, "HSE06-D3(BJ)": 0.19, "ωB97M-V": -0.04, "spread": "0.35 eV (318%)"}, "the_same_with_the_product_settled_to_a_lower_form_which_the_rates_do_not_use_eV": {"r²SCAN+rVV10": -0.09, "rev-vdW-DF2": -0.18, "optB88-vdW": -0.37, "HSE06-D3(BJ)": -0.01, "ωB97M-V": -0.22, "spread": "0.36 eV"}, "desorption_barrier_of_the_by_product_eV": {"r²SCAN+rVV10": 0.18, "rev-vdW-DF2": 0.17, "optB88-vdW": 0.13, "HSE06-D3(BJ)": 0.24, "ωB97M-V": 0.07, "spread": "0.17 eV (94%)"}, "vibrations": "calculated", "log10_prefactor_per_second_at_500_C": 11.1, "notes_on_the_results": {"doubts": ["Bonds other than its own changed too, and the energies include that."]}}, "log10_rate_of_the_fastest_reaction_per_site_per_second": {"r²SCAN+rVV10": [-3.3, -2.7, -2.3], "rev-vdW-DF2": [-3.5, -2.9, -2.4], "optB88-vdW": [-2.9, -2.4, -1.9], "HSE06-D3(BJ)": [-3.3, -2.7, -2.2], "ωB97M-V": [-3.7, -3.1, -2.6], "spread": [0.8, 0.7, 0.7]}}}, "comparison": {"about": "These are calculated steps on ideal slabs, and no forecast of whether or where a film grows, even where the methods agree. A rule that we built on such steps called 22 of 50 published cases of selective deposition rightly (44%), where always saying “no selectivity” gets 25. What follows comes from the same states as the rates above. The precursor's uptake is how often an empty site gains it for at least a second. Where the bound molecule stays that long, every collision is assumed to count, less any that a calculated saddle before that state turns back. Otherwise it's the collisions times the chance of its likeliest reaction that leaves its central atom there. It has a range where a product can fall back or carry that atom off, or where the whole molecule, if it ignored its neighbours, would fill most sites but leaves within a second, as the further step that uses that state up takes a second or no time. Where r²SCAN+rVV10 has a by-product leave within that second, its calculated exit is the further step, and gives no range.", "log10_of_the_precursor's_uptake_on_H-terminated Si_over_that_on_SiO₂": {"r²SCAN+rVV10": [-3.4, -2.8, -2.2], "rev-vdW-DF2": [-2.9, -2.3, -1.8], "optB88-vdW": [-3.9, -3.2, -2.6], "HSE06-D3(BJ)": [-2.9, -2.3, -1.9], "ωB97M-V": [-5.3, -4.4, -3.7], "spread": [2.4, 2.1, 1.9]}, "at_500_C": "By r²SCAN+rVV10, on H-terminated Si the precursor is taken up by reacting (Si–H* + B₂H₆ → Si–B₂H₅* + H₂), at about 10^-5 s⁻¹. On H-terminated Si that reaction may have an easier way than the one that is given, so the rate may be too low. On H-terminated Si every H is taken to stay, but some may leave as H₂ at this temperature, and the uptake at the freed atoms, which is left out, could be far faster and so overturn any lead of the other face's. On SiO₂ the precursor is taken up by reacting (O–H* + B₂H₆ → O–BH₂* + BH₃* + H₂, with further changes of bonds), at about 10^-3 s⁻¹. Its calculated uptake is at least tenfold faster on SiO₂ by all 5 methods."}, "run_times": {"about": "Measured hours of all the calculations that this pair draws on, most of which other records share. A card is a GPU.", "programs": ["dft", "dft", "PET-MAD-S 1.6.0", "simple-dftd3 1.7"], "r²SCAN+rVV10": {"core_hours": 123.18}, "rev-vdW-DF2": {"core_hours": 7.55}, "optB88-vdW": {"core_hours": 4.08}, "HSE06-D3(BJ)": {"core_hours": 36.2, "card_hours": 0.01}, "ωB97M-V": {"core_hours": 101.73, "card_hours": 0.02}, "searches, and other runs": {"core_hours": 81.45, "card_hours": 0.12}}}